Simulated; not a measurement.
{"film": "amorphous In–Ga–Zn oxide (In:Ga:Zn = 3:1:2)", "defect": "one added H", "series": "Added H atoms in amorphous In–Ga–Zn oxide (In:Ga:Zn = 3:1:2), from site to site", "method": "Plane-wave PAW DFT in our DFT code, at the one k-point (¼, ¼, ¼) and at the film's own fixed lattice. r²SCAN found the structures, with the middle of a smooth cutoff at 330 eV in the searches and then at 540 eV. HSE06, DD-PBE0 and HISS are single points at those structures, at 510 eV. DD-PBE0 has 1/ε∞ = 0.26 of exact exchange, by the film's calculated ε∞, and HISS is a double range-separated hybrid. An even number of electrons was relaxed without spin, and then tested for a lower magnetic state in r²SCAN, but in the hybrids only at saddles with a narrow gap. \"HSE06, relaxed\" is no single point, but has each structure converged again in HSE06. At each charge DFT relaxed starting structures about the site, and for a full shell that stayed there a learned potential proposed more. The lowest form at the site was taken, which needn't be the lowest in the cell. Where hops were searched, it then settled, step by step, into any lower minimum that it reaches with its electrons kept, either over less than 0.2 eV or, if that minimum is no hop away, by a way no higher than its lowest hop. Values are for the settled form unless they say otherwise. H was searched throughout one sphere, of radius 3.5 Å about an O, so its forms lie at different places. At +1 it's a hydroxyl. At −1 it was searched as H⁻ on metal, and separately as a hydroxyl beside two electrons that metals trap within 4.2 Å of the H, and a level takes the lower of those in each method unless it says otherwise. That second search mostly began by drawing two metals together as the O between them made way. It had no learned potential, hops or settling, so how fast its form arises is unknown, and charge 0 wasn't started from it. A formation energy has the Fermi level at the conduction edge, counts O from ½O₂ and H from ½H₂ at rest, and has Kumagai and Oba's correction for a charge's images. A level (q/q′) is the Fermi level at which those charges tie. Levels are counted from the same method's conduction edge in the perfect cell, with its atoms at rest, so a negative one is in the gap and a positive one in the band. That edge is at Γ, from a 2×2×2 mesh. Electrons that spread over more than a quarter of the atoms are the band's, and give no value. Atoms' shares and charges, lengths and harmonic wavenumbers are r²SCAN's. A free energy adds the ideal gas and three modes for each atom that comes or goes, and no other change in the film's vibrations or edges. To see whether the glass itself had relaxed, each full shell's form was undone, with any missing O put back in the best of up to 25 holes. A form one hop away wasn't, and may include such a gain. It's the end of one of the lowest few hops, and others may end lower. In, Ga and Zn count as bonded to O within 2.65, 2.35 and 2.5 Å, and to H within 2.45, 2.2 and 2.25. A bond to O is broken or made if it passes that by 0.15 Å on both sides. Coordinates are in Å from the O, the vacant site, the H or the middle of two H.", "film's_making": "The film is modelled by 7 cubic, periodic and stoichiometric cells of 168 atoms, with no surface and no hydrogen of their own. A learned potential cooled each from a melt, at 10 K/ps from 1,900 to 700 K, at no pressure. 1 more of this film's cells was dropped for beginning to crystallise. r²SCAN relaxed the cells to zero pressure, though a cube keeps a shear stress of about 1 GPa, and aged them: it put a vacancy (neutral, and +2) or a proton at each O, or a hydride beside each metal atom, relaxed, undid that and relaxed again, and kept any form that was over 0.04 eV lower with no O–O or metal–metal bond. A wider search can still find lower ones. A sputtered or ALD film isn't made so, and its structure may differ.", "known_errors": "At 34 sites r²SCAN's search was repeated with twice the effort and another seed. Of their 60 forms, 49 kept their energy within 0.05 eV. Seven came out lower, by up to 0.4 eV (about 30% of r²SCAN's gap), and four higher, by up to 0.75. Forms in five compositions were relaxed again in cells eight times as large, in r²SCAN at the lower cutoff and with no new search. Some bare vacancies then gave their electrons to the band, and fell by 0.4 to 1.5 eV (30% of r²SCAN's gap or more), so the small cell can hold forms that a film wouldn't. They were all three neutral ones whose filled level lay within 0.3 eV of the conduction edge, three of 13 from there to 0.7, and seven of nine at +1 within 0.6, but none of 13 deeper forms. With electrons kept at the defect, 39 levels moved by 0.05 eV (root mean square; 4% of that gap), and 81 formation energies by 0.06, but 20 others, in which more than five atoms move over 0.5 Å, by 0.18 (15%). At the same structures, 16 r²SCAN levels differed in VASP by 0.04 eV, and 40 formation energies by 0.07 (root mean squares; 3 and 5% of the gap). From each method's conduction edge, 29 levels lay on average 0.57 eV higher in r²SCAN than in the RPA with G₀W₀'s edge, and 0.40 higher in HSE06 (19 and 14% of G₀W₀'s gap). DD-PBE0's and HISS's differed from the RPA's by 2 and 5% of it (root mean squares), though their gaps are 17% wider. Those tests were made before the hydroxyl was searched at −1. With about twice the starts its energy stayed within 0.05 eV at 17 of 24 sites, fell at six, by up to 0.3 eV (about 25% of r²SCAN's gap), and rose at one, by 0.4. A site then also starts from the whole cell's other minima, which lowered about one in eight, by a median of 0.3 eV and up to 1.2. Others may be missed by as much. In cells eight times as large, 20 forms with two electrons trapped beside one H were relaxed again too. Five of the nine whose filled level lay over r²SCAN's conduction edge or within 0.3 eV of it gave them to the band, but none of 11 deeper ones. With their electrons kept, their levels moved by 0.05 eV (root mean square; 3% of r²SCAN's gap). With the hydroxyl, 13 r²SCAN levels differed in VASP by 0.02 eV (2% of the gap), and 11 lay on average 0.57 eV over the RPA's, HSE06's 0.36 over, DD-PBE0's 0.04 under and HISS's 0.06 over (19, 12, 1 and 2% of G₀W₀'s gap). The correction for images puts its whole charge at the H, which by a model of two point charges lowers its level by about 0.02 eV.", "lab_check": "We found no measured thermodynamic level or formation energy of this defect in an amorphous film, so those and their trends with composition are unchecked. r²SCAN and HSE06 make H a shallow donor in crystalline ZnO, In₂O₃ and β-Ga₂O₃, as H or muonium is observed to be, while DD-PBE0 and HISS put its (+1/−1) level 0.3 eV under β-Ga₂O₃'s conduction edge. In dense amorphous InGaZnO₄ each method makes the lowest H⁺ stabler than the lowest H⁻ up to the conduction edge, in all eight cells, and in HSE06 no neutral atom was stable at any of 58 sites, as measured carriers and muons imply. A hydroxyl beside two trapped electrons, which was searched after that check, is stabler than the cell's lowest H⁺ at the edge in one of them in DD-PBE0 and HISS, and in none in r²SCAN or HSE06. With no bar set, H⁻'s filled level there (at the 50 or so sites where it stood out from the valence band) was on average 27% shallower in HSE06 than a measured state that grows with H but may be OH's, and 3 to 6% deeper in HISS and DD-PBE0. Five of hydrogen's harmonic wavenumbers in crystalline ZnO and In₂O₃ were 5.3% from measured ones in r²SCAN (root mean square, with the stretches' anharmonicity taken out), which just misses our bar of 5%. HSE06's gap of amorphous InGaZnO₄ is 21% under measured ones, and DD-PBE0's and HISS's are 8 to 9% over.", "cell": {"atoms": "In36 Ga12 Zn24 O96", "side_Å": 12.93, "film's_density_g/cm³": 6.19}, "site": "cell 4, site 73, an O that was chosen at random, apart from its cell's others, but its defect then led to a lower form of the cell, in which it needn't be a typical one", "cell's_gap_eV": {"r²SCAN": 1.04, "HSE06": 2.12, "DD-PBE0": 2.91, "HISS": 3.02, "HSE06, relaxed": 2.17}, "calculated_static_permittivity_in_the_correction": 13.9, "charges": [{"charge": "+1", "starting_structures": "55, of which 15 went to another place or bonding", "hydrogen_is": "a hydroxyl", "hydrogen": [{"nearest_O_Å": 0.999, "next_O_Å": 1.64, "between_those_O_Å": 2.62, "nearest_O's_metals": "In at 2.21 Å (6 O), In at 2.21 Å (5 O), In at 2.21 Å (6 O)", "Bader_charge_e": 0.62}], "from_the_chosen_site_Å": 2.69, "film's_change": {"furthest_move": "O by 0.24 Å"}, "atoms_within_3.5_Å_xyz": "H 0.00 0.00 0.00; O 0.89 0.44 0.05; O -1.26 -1.04 -0.11; Ga -0.22 -2.08 -1.24; In 0.30 2.57 -0.04; In 2.09 -0.99 1.24; O -1.73 2.01 -0.16; Zn -2.69 0.19 -0.42; O 0.64 -1.07 -2.52; In 2.14 0.44 -1.76; O 0.28 -1.01 2.62; O 0.92 -2.76 0.06; In -1.36 -2.05 1.73; O 0.65 2.38 2.05; O 1.08 2.35 -1.99; O 3.25 -0.79 -0.47", "H's_wavenumbers_cm⁻¹": [3031, 1150, 994], "formation_energy_eV": {"r²SCAN": -1.36, "HSE06": -1.19, "DD-PBE0": -0.85, "HISS": -0.84, "HSE06, relaxed": -1.15}, "of_which_the_images'_correction_in_r²SCAN_eV": 0.1, "to_add_for_a_free_energy_eV": {"for its H, against 0.05 bar of H₂": {"250 °C": 0.56}}}, {"charge": "0", "searched_without": "any start from the hydroxyl beside trapped electrons, which with one electron may be a form too, and the lowest", "starting_structures": "2, of which 1 trapped their charge elsewhere in the film and 1 gave electrons to the conduction band", "no_form": "r²SCAN found none here, and the hybrids weren't tried."}, {"charge": "−1", "searched_as": "H⁻ on metal", "starting_structures": "45, of which 5 went to another place or bonding and 13 gave electrons to the conduction band", "hydrogen_is": "H on metal", "hydrogen": [{"nearest_O_Å": 2.29, "its_metals": "Ga at 1.77 Å (4 O), In at 1.83 Å (4 O)", "Bader_charge_e": -0.44}], "from_the_chosen_site_Å": 2.99, "film's_change": {"furthest_move": "O by 1.15 Å", "move_over_0.5_Å": "1 O", "bonds_broken": "1 In–O", "bonds_made": "1 In–O"}, "atoms_within_3.5_Å_xyz": "H 0.00 0.00 0.00; Ga -1.29 1.16 0.34; In -0.25 -1.77 0.39; O 0.25 1.53 1.68; O -1.94 0.68 -1.39; O 0.57 -1.79 -1.71; O -2.09 0.35 1.82; O 2.49 1.15 -0.83; Zn 2.22 -0.58 -1.83; O 0.14 -1.54 2.52; In 2.20 1.65 1.16; O -2.32 -2.00 0.35; In -0.71 -0.59 -3.13; O -1.45 3.04 0.30; In -0.47 0.43 3.37; O 1.12 0.45 -3.24", "H's_wavenumbers_cm⁻¹": [1501, 1007, 809], "highest_filled_Kohn–Sham_level_with_over_8%_on_H,_where_near_or_over_the_valence_edge_eV": {"HSE06": -1.97, "DD-PBE0": -2.75, "HISS": -2.76, "HSE06, relaxed": -2.01}, "formation_energy_eV": {"r²SCAN": 1.3, "HSE06": 1.08, "DD-PBE0": 0.73, "HISS": 0.59, "HSE06, relaxed": 1.04}, "of_which_the_images'_correction_in_r²SCAN_eV": 0.1, "a_lower_form_one_hop_away": {"hop": "from H on metal to a hydroxyl", "barrier_in_r²SCAN_eV": 0.72, "formation_energy_eV": {"r²SCAN": 0.89, "HSE06": 0.63, "DD-PBE0": 0.3, "HISS": 0.32, "HSE06, relaxed": 0.53}}, "to_add_for_a_free_energy_eV": {"for its H, against 0.05 bar of H₂": {"100 °C": 0.32, "250 °C": 0.45}}}, {"charge": "−1", "searched_as": "a hydroxyl beside two trapped electrons", "starting_structures": "96, of which 57 gave electrons to the conduction band, 17 went to another place or bonding and 7 trapped their charge elsewhere in the film", "hydrogen_is": "a hydroxyl", "hydrogen": [{"nearest_O_Å": 0.981, "next_O_Å": 1.88, "between_those_O_Å": 2.66, "nearest_O's_metals": "In at 2.16 Å (6 O), In at 2.17 Å (6 O), Zn at 2.25 Å (5 O)", "Bader_charge_e": 0.6}], "trapped_electrons": {"of_the_highest_filled_level": "In with 3 O has 21% (and gains 0.76 e), In with 5 O has 8% (and gains 0.32 e)", "closest_of_those_metals": "In–In at 2.82 Å, against 3.17 in the perfect film"}, "from_the_chosen_site_Å": 3.09, "film's_change": {"furthest_move": "O by 3.17 Å", "move_over_0.5_Å": "7 O, 3 In, 2 Ga and 2 Zn", "bonds_broken": "6 In–O, 1 Ga–O and 1 Zn–O", "bonds_made": "4 In–O, 1 Ga–O and 4 Zn–O"}, "atoms_within_3.5_Å_xyz": "H 0.00 0.00 0.00; O -0.61 0.73 -0.24; O -0.04 -1.87 -0.22; Zn -1.86 -1.14 -0.28; In 0.96 2.20 -0.51; O 2.07 0.95 0.97; In -1.75 1.49 1.44; O -2.76 -0.45 1.34; O -0.65 0.60 3.02; Ga 0.57 -2.64 -1.82; Ga 0.55 -2.99 1.16; O 1.73 1.23 -2.49; In 1.43 0.22 3.05; Zn -1.63 -1.21 2.79; O -0.24 3.23 1.29; O -2.77 -0.85 -1.95", "H's_wavenumbers_cm⁻¹": [3439, 1086, 724], "trapped_electrons'_Kohn–Sham_level_eV": {"r²SCAN": -0.16, "HSE06": -0.66, "DD-PBE0": -1.36, "HISS": -1.09}, "formation_energy_eV": {"r²SCAN": 0.44, "HSE06": 0.31, "DD-PBE0": -0.01, "HISS": 0.24}, "of_which_the_images'_correction_in_r²SCAN_eV": 0.02, "relaxed_at_+1,_in_r²SCAN_at_the_lower_cutoff": {"over_the_form_given_at_+1_eV": 0.57, "film's_furthest_atom_from_its_first_place_Å": 2.93}}], "level_(+1/−1)_from_the_conduction_edge_eV": {"r²SCAN": 0.9, "HSE06": 0.75, "DD-PBE0": 0.42, "HISS": 0.54}, "that_level_with_each_form_at_−1_eV": {"searched as H⁻ on metal": {"r²SCAN": 1.33, "HSE06": 1.13, "DD-PBE0": 0.79, "HISS": 0.71, "HSE06, relaxed": 1.1}, "searched as a hydroxyl beside two trapped electrons": {"r²SCAN": 0.9, "HSE06": 0.75, "DD-PBE0": 0.42, "HISS": 0.54}}, "that_level_with_the_lower_forms_one_hop_away_eV": {"r²SCAN": 0.9, "HSE06": 0.75, "DD-PBE0": 0.42, "HISS": 0.54}, "stable_charge_at_the_conduction_edge,_before_any_hop": {"r²SCAN": "+1", "HSE06": "+1", "DD-PBE0": "+1", "HISS": "+1"}, "those_methods_agree_on_it": true, "repeats": [{"method": "r²SCAN in VASP 6.6.1, with its usual PAW potentials (In_d, Ga_d, Zn, O and H), at 600 eV and at the same k-point and structures. Where a filled level lies within 0.5 eV of the conduction edge, the lower of a singlet and a triplet is taken. A charged cell's PBEsol start warns of BRMIX, as it begins from neutral atoms. The gases, the alignment, the gap and the edge are VASP's own, the last two from a run at Γ alone.", "cell's_gap_eV": 1.03, "formation_energy_by_charge,_with_the_first_form_at_−1_eV": {"+1": -1.37, "−1": 1.31}, "level_(+1/−1)_with_the_first_form_at_−1,_from_the_conduction_edge_eV": 1.34}], "notes": ["Adding this defect and undoing it lowered the cell by 0.08 eV in r²SCAN, so the search began again from the lower cell, in which the chosen O may have moved, and all values are counted from that.", "In the second form at −1, in r²SCAN, the highest filled level lies over the conduction edge or within 0.3 eV of it, so in a larger cell the band may take its electrons.", "In the second form at −1, relaxing in HSE06 led to another structure, with a move of 0.8 Å, so that has no value.", "In the second form at −1, the film doesn't go back once the defect is undone, but in r²SCAN stays 0.11 eV over where it began."], "note_on_the_runs": "A run of rough relaxations has up to four, with the time of all and the steps of the longest.", "run_times": ["rough r²SCAN relaxations of a search, in our DFT code, 61 runs (168 to 169 atoms): 62 to 730 s each on 8 vCPUs (AMD EPYC, Intel Xeon).", "relaxations with a learned potential, and not DFT, 4 runs (169 atoms): 4 to 10 s each on one shared H100.", "r²SCAN relaxation and single point, in our DFT code, 6 runs (168 to 169 atoms): 239 to 825 s each on 8 vCPUs (AMD EPYC, Intel Xeon).", "single points in HSE06, DD-PBE0, HISS, with the search for lower states, in our DFT code, 3 runs (168 to 169 atoms): 37 to 44 s each on one H200.", "HSE06 relaxation and single point, in our DFT code, 3 runs (168 to 169 atoms): 21 to 27 s each on one H200.", "r²SCAN force constants by finite differences, in our DFT code, 3 runs (169 atoms): 238 to 1,385 s each on 8 vCPUs (AMD EPYC, Intel Xeon).", "the molecule H₂ in each method, in our DFT code (2 atoms): 46 s on one H200.", "rough r²SCAN relaxations of a search, in our DFT code, 26 runs (168 to 169 atoms): 239 to 3,232 s each on 4 vCPUs (AMD EPYC, Intel Xeon).", "single points in HSE06, DD-PBE0, HISS, with the search for lower states, in our DFT code (169 atoms): 44 s on one H100.", "HSE06 relaxation and single point, in our DFT code (169 atoms): 32 s on one H100.", "single points in r²SCAN, HSE06, DD-PBE0, HISS, with the search for lower states, in our DFT code (168 atoms): 143 s on one H200.", "single points in HSE06, with the search for lower states, in our DFT code (168 atoms): 46 s on one H200."]}